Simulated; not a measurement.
{"material": "amorphous SiO₂/largely crystalline HfO₂ with an oxide layer of 75% Ge and 25% Pr", "family": "dipole layers between amorphous silica and largely crystalline hafnia", "design": {"dopant": "Ge", "codopant": "Pr", "share": 25}, "added_cations_1e14_per_cm2": {"Ge": 5.44, "Pr": 1.81}, "method": "Learned potentials made this structure. NEP89 quenched the two films, and PET-MAD relaxed them, and then, with every mass set to 25 u, melted the middle of the stack at 5000 K, held it at 3200 K for 4.5 ps, cooled it to 1400 K in 9 ps and then to 100 K, and relaxed it. r²SCAN in our DFT code at 500 eV (PAW, Γ point, dipole correction) then relaxed it for up to 12 steps, towards 0.12 eV/Å. Atoms tagged 0 stayed where the potentials put them, and those tagged 2 moved as one body. The undoped stacks' and crystalline oxides' values were calculated beforehand in our DFT code, with the same PAW files. A threshold shift is the vacuum step of a blank, which is the same stack with a layer of HfO₂, less this stack's. The learned potential is poor for open 4f shells, so it melted La in place of Pr, and only the DFT relaxation tells the two apart. There Pr is trivalent, with its 4f electrons held in the core, so their levels are left out of the gap.", "check_against_measurements": "This method missed its check: for six elements, differences between mean shifts were 0.32 V off, where 0.25 was allowed and predicting no change gives 0.44. That supports a large change's direction, and not its size. The other quantities are unchecked. No measured shift was compared for Ge. No measured shift was compared for Pr.", "limits": "There is no silicon channel, gate metal or fixed charge, and the layer was put at the interface by hand. The potentials have no explicit long-range electrostatics. PET-MAD's energies favour large dipoles more than r²SCAN's do, so it probably exaggerates differences between layers. The slab's free faces can set its gap. The melt's height is fixed by an assumed volume for each oxide, which the added thickness mostly repeats.", "note": "This is one small glass. Its step scatters from glass to glass by 0.6 to 1.2 V, depending on the layer, so only the mean of many is a prediction. A state's shares are as our DFT code divides it among the atoms, and another division would give other shares.", "caution": "Some of these results are doubtful; see the notes after them.", "zero_of_the_shifts": "The blank only adds HfO₂ to HfO₂, which should shift nothing, yet its vacuum step lies 0.26 ± 0.05 V from that of the stack with no layer, for an unknown cause. So the zero of these shifts is unsure by about that much, and those from the blank were mostly more negative than the measured ones. This layer's mean shift is negative from the blank and positive from the stack with no layer, so the calculation doesn't show which way it moves a threshold.", "threshold_shift_of_all_cells_V": {"mean": -0.194, "standard_error": 0.071, "cells": 126, "mean_from_the_stack_with_no_layer": 0.079}, "r2SCAN": {"vacuum_step_hafnia_less_silica_eV": -1.614, "slab_gap_eV": 4.301, "highest_filled_state_shares": {"O": 0.95, "Si": 0.0, "Hf": 0.02, "Ge": 0.01, "Pr": 0.02}, "lowest_empty_state_shares": {"O": 0.56, "Si": 0.01, "Hf": 0.25, "Ge": 0.17, "Pr": 0.02}, "threshold_shift_V": 1.067, "largest_force_left_eV_per_angstrom": 0.079, "dopants": {"Ge": {"effective_coordination_number": 4.28, "oxygen_bond_angstrom": 1.783, "share_of_its_oxygens_on_Si": 0.32, "share_of_its_oxygens_on_Hf": 0.68}, "Pr": {"effective_coordination_number": 5.42, "oxygen_bond_angstrom": 2.429, "share_of_its_oxygens_on_Si": 0.23, "share_of_its_oxygens_on_Hf": 0.85}}, "Si_O_Si_bridges": 40, "oxygens_on_one_Si": 16, "O_O_bonds": 0}, "structure_from_the_learned_potentials": {"cell_angstrom": [10.5, 10.5, 29.0], "elements": "O O Si Si O O O O O Si O O O Si Si Si O O Si O Si O O Si O Si O Si O O O O O O O Si Si O Si O Si Si Si O O O Si Si O Si O O O O Si O O Si O O O O O O Si O O O O O Si O Hf O O O O Hf Hf Hf O O O O O Hf O Hf O Hf O O O O Hf Hf O O Hf O O O Hf Hf Hf O O O O Hf O O Hf O O Hf Hf O O O O O O O O Hf O Hf O O O O Hf O O O Hf Hf O Hf O O Hf O O O O O O O Ge Ge O Ge O O O O Ge Pr O O Ge O O Ge Pr", "tags": "01011100010100111110101100111011011000000010000101000001101110110101001122121222111121212111222212121112122211222112112212211112111212212221121211111111111111111111111", "positions_angstrom": [[4.548, 9.423, 6.259], [9.827, 3.369, 9.394], [1.286, 8.733, 8.868], [0.613, 2.417, 9.799], [3.144, 0.326, 11.688], [4.19, 2.48, 11.226], [8.358, 1.677, 8.429], [8.595, 7.397, 7.722], [8.01, 4.345, 7.534], [4.524, 5.584, 10.077], [7.079, 8.586, 5.769], [0.686, 1.259, 10.978], [4.397, 6.359, 8.646], [4.321, 5.8, 7.149], [5.454, 7.572, 12.209], [3.962, 1.472, 12.482], [8.838, 8.755, 9.874], [8.831, 5.136, 12.924], [9.477, 6.059, 11.728], [0.946, 1.65, 8.411], [9.341, 7.365, 9.166], [2.76, 8.645, 8.18], [5.941, 1.484, 9.656], [6.269, 1.171, 14.58], [8.089, 6.135, 5.543], [7.242, 4.876, 6.19], [0.084, 5.153, 14.926], [4.673, 2.527, 9.649], [5.646, 7.201, 13.766], [6.336, 0.711, 5.287], [3.096, 5.551, 10.849], [5.048, 4.109, 9.583], [6.229, 2.314, 7.326], [9.033, 10.211, 12.25], [1.994, 4.23, 12.911], [0.662, 1.818, 6.8], [0.393, 9.435, 6.193], [3.767, 2.085, 8.261], [6.037, 2.273, 5.729], [2.039, 2.406, 6.224], [8.977, 3.139, 7.998], [6.831, 1.205, 8.327], [1.584, 10.472, 11.441], [0.237, 0.528, 5.894], [6.647, 10.227, 7.706], [4.456, 2.57, 5.588], [3.451, 2.866, 6.844], [9.018, 5.311, 14.56], [1.895, 8.942, 5.752], [1.812, 4.746, 11.38], [9.952, 2.892, 6.715], [6.951, 3.549, 5.217], [3.434, 4.455, 7.126], [9.718, 8.455, 5.6], [8.378, 7.651, 6.135], [1.422, 2.95, 15.675], [1.673, 3.513, 10.329], [3.227, 8.516, 6.606], [1.32, 9.595, 12.825], [0.51, 5.672, 11.454], [3.948, 8.246, 12.045], [3.613, 6.975, 6.279], [7.72, 1.403, 13.932], [5.517, 6.345, 11.109], [6.135, 9.835, 6.209], [8.858, 6.161, 10.192], [0.512, 7.299, 9.045], [8.152, 4.32, 15.476], [0.296, 9.447, 7.806], [5.799, 5.492, 6.583], [9.309, 8.049, 15.829], [1.453, 9.41, 10.271], [1.487, 0.215, 22.253], [5.322, 8.969, 21.774], [9.366, 7.432, 19.684], [0.119, 0.219, 23.726], [6.414, 6.474, 17.702], [9.324, 1.965, 23.353], [1.486, 7.215, 22.252], [9.324, 8.963, 23.356], [8.62, 8.172, 17.345], [6.755, 1.429, 17.883], [4.007, 10.288, 19.717], [6.288, 9.168, 17.897], [5.367, 7.218, 23.732], [7.565, 3.233, 17.021], [8.179, 0.215, 23.781], [5.456, 5.437, 19.267], [2.599, 1.965, 21.969], [0.013, 5.56, 19.481], [5.874, 3.943, 17.818], [3.078, 0.464, 16.863], [0.12, 7.218, 23.726], [8.179, 3.716, 23.78], [4.072, 8.964, 23.357], [6.736, 7.215, 22.258], [9.306, 7.551, 12.346], [0.072, 5.471, 21.769], [2.014, 9.394, 16.224], [7.847, 1.965, 21.97], [1.458, 7.137, 19.971], [9.25, 10.482, 18.87], [9.408, 0.515, 13.964], [1.487, 3.715, 22.252], [5.434, 8.972, 19.689], [8.178, 7.214, 23.783], [5.368, 0.217, 23.73], [7.848, 5.466, 21.969], [9.061, 1.645, 16.292], [5.682, 1.958, 19.571], [7.85, 8.964, 21.97], [5.368, 3.717, 23.732], [4.071, 5.464, 23.358], [0.65, 0.262, 15.498], [1.178, 5.87, 17.825], [4.072, 1.964, 23.359], [7.735, 10.326, 17.2], [6.738, 7.17, 20.046], [0.072, 8.969, 21.769], [5.321, 5.47, 21.775], [8.785, 5.393, 18.42], [0.119, 3.716, 23.724], [2.926, 3.716, 23.78], [8.756, 2.884, 18.691], [5.983, 2.464, 15.537], [10.128, 1.998, 19.657], [6.341, 3.753, 20.206], [6.736, 0.214, 22.258], [6.562, 0.205, 20.208], [0.698, 3.726, 20.044], [3.277, 5.041, 15.645], [2.927, 0.215, 23.781], [1.674, 6.106, 15.615], [0.072, 1.97, 21.767], [2.6, 8.965, 21.966], [1.094, 0.35, 20.199], [9.323, 5.465, 23.354], [6.735, 3.716, 22.258], [5.32, 1.97, 21.774], [2.601, 0.685, 18.767], [1.429, 9.37, 18.191], [2.926, 7.215, 23.779], [0.02, 9.107, 19.584], [2.599, 5.465, 21.968], [3.415, 9.17, 14.746], [2.052, 7.034, 13.895], [8.814, 9.523, 15.353], [2.968, 7.548, 16.924], [0.415, 7.964, 15.904], [6.628, 8.632, 11.754], [0.319, 1.751, 16.386], [1.527, 2.879, 13.872], [3.595, 5.13, 18.651], [2.706, 6.699, 18.575], [5.267, 0.988, 13.292], [3.848, 2.28, 18.88], [8.59, 6.848, 15.044], [0.886, 1.847, 18.038], [8.356, 8.798, 11.556], [3.945, 3.175, 16.568], [4.183, 7.393, 19.384], [6.331, 10.339, 15.552], [2.712, 8.486, 13.256], [3.049, 2.003, 13.742], [0.045, 2.094, 13.522], [7.941, 6.948, 18.57], [5.352, 7.92, 15.826]]}, "structure_after_r2SCAN": {"cell_angstrom": [10.5, 10.5, 29.0], "elements": "O O Si Si O O O O O Si O O O Si Si Si O O Si O Si O O Si O Si O Si O O O O O O O Si Si O Si O Si Si Si O O O Si Si O Si O O O O Si O O Si O O O O O O Si O O O O O Si O Hf O O O O Hf Hf Hf O O O O O Hf O Hf O Hf O O O O Hf Hf O O Hf O O O Hf Hf Hf O O O O Hf O O Hf O O Hf Hf O O O O O O O O Hf O Hf O O O O Hf O O O Hf Hf O Hf O O Hf O O O O O O O Ge Ge O Ge O O O O Ge Pr O O Ge O O Ge Pr", "tags": "01011100010100111110101100111011011000000010000101000001101110110101001122121222111121212111222212121112122211222112112212211112111212212221121211111111111111111111111", "positions_angstrom": [[4.548, 9.423, 6.259], [9.824, 3.391, 9.386], [1.286, 8.733, 8.868], [0.615, 2.456, 9.775], [3.161, 0.363, 11.362], [4.16, 2.584, 11.159], [8.358, 1.677, 8.429], [8.595, 7.397, 7.722], [8.01, 4.345, 7.534], [4.588, 5.587, 10.053], [7.079, 8.586, 5.769], [0.668, 1.316, 10.965], [4.397, 6.359, 8.646], [4.321, 5.8, 7.149], [5.516, 7.61, 12.121], [3.854, 1.485, 12.298], [8.858, 8.809, 9.806], [8.765, 5.232, 12.776], [9.504, 6.119, 11.629], [0.946, 1.65, 8.411], [9.351, 7.401, 9.137], [2.76, 8.645, 8.18], [5.942, 1.494, 9.653], [6.111, 1.235, 14.398], [8.089, 6.135, 5.543], [7.242, 4.876, 6.19], [-0.001, 5.293, 14.774], [4.694, 2.558, 9.608], [5.642, 7.226, 13.668], [6.336, 0.711, 5.287], [3.152, 5.577, 10.805], [5.12, 4.127, 9.532], [6.229, 2.314, 7.326], [9.06, 10.295, 12.149], [2.056, 4.331, 12.844], [0.662, 1.818, 6.8], [0.393, 9.435, 6.193], [3.767, 2.085, 8.261], [6.037, 2.273, 5.729], [2.039, 2.406, 6.224], [8.977, 3.139, 7.998], [6.831, 1.205, 8.327], [1.582, 10.524, 11.354], [0.237, 0.528, 5.894], [6.647, 10.227, 7.706], [4.456, 2.57, 5.588], [3.451, 2.866, 6.844], [8.94, 5.457, 14.393], [1.895, 8.942, 5.752], [1.85, 4.801, 11.299], [9.952, 2.892, 6.715], [6.951, 3.549, 5.217], [3.434, 4.455, 7.126], [9.718, 8.455, 5.6], [8.378, 7.651, 6.135], [1.379, 3.096, 15.467], [1.693, 3.546, 10.278], [3.227, 8.516, 6.606], [1.433, 9.722, 12.78], [0.519, 5.676, 11.361], [4.036, 8.332, 11.902], [3.613, 6.975, 6.279], [7.54, 1.523, 13.725], [5.591, 6.361, 11.056], [6.135, 9.835, 6.209], [8.833, 6.205, 10.135], [0.512, 7.299, 9.045], [8.026, 4.486, 15.273], [0.296, 9.447, 7.806], [5.799, 5.492, 6.583], [9.252, 8.211, 15.585], [1.342, 9.395, 10.279], [1.352, 0.451, 22.0], [5.187, 9.206, 21.52], [9.259, 7.643, 19.466], [-0.016, 0.455, 23.472], [6.35, 6.56, 17.463], [9.189, 2.201, 23.1], [1.352, 7.451, 21.998], [9.189, 9.2, 23.102], [8.593, 8.309, 17.117], [6.664, 1.527, 17.588], [3.685, 10.128, 19.311], [6.254, 9.244, 17.686], [5.232, 7.454, 23.478], [7.431, 3.328, 16.74], [8.044, 0.451, 23.528], [5.349, 5.633, 19.043], [2.464, 2.201, 21.716], [-0.078, 5.779, 19.237], [5.755, 3.968, 17.663], [2.91, 0.73, 16.582], [-0.015, 7.454, 23.473], [8.044, 3.952, 23.527], [3.937, 9.2, 23.103], [6.601, 7.452, 22.004], [9.445, 7.631, 12.231], [-0.063, 5.707, 21.515], [1.917, 9.598, 15.944], [7.712, 2.202, 21.716], [1.37, 7.377, 19.712], [9.115, 10.665, 18.632], [9.275, 0.748, 13.803], [1.352, 3.952, 21.999], [5.316, 9.148, 19.447], [8.044, 7.45, 23.529], [5.233, 0.453, 23.477], [7.713, 5.702, 21.715], [8.964, 1.827, 16.033], [5.694, 2.258, 19.258], [7.715, 9.201, 21.716], [5.233, 3.953, 23.479], [3.936, 5.701, 23.105], [0.533, 0.461, 15.242], [1.088, 6.058, 17.585], [3.937, 2.2, 23.105], [7.658, 10.427, 16.973], [6.636, 7.361, 19.801], [-0.062, 9.206, 21.516], [5.186, 5.706, 21.521], [8.715, 5.574, 18.218], [-0.016, 3.953, 23.471], [2.792, 3.952, 23.527], [8.552, 3.022, 18.469], [5.797, 2.553, 15.317], [9.986, 2.204, 19.414], [6.29, 4.028, 19.991], [6.602, 0.45, 22.005], [6.335, 0.434, 19.942], [0.553, 3.933, 19.782], [3.241, 5.233, 15.513], [2.792, 0.451, 23.527], [1.62, 6.246, 15.4], [-0.063, 2.206, 21.514], [2.466, 9.202, 21.712], [0.959, 0.562, 19.944], [9.188, 5.701, 23.101], [6.6, 3.952, 22.004], [5.186, 2.207, 21.521], [2.475, 0.842, 18.512], [1.232, 9.603, 17.86], [2.791, 7.451, 23.526], [-0.089, 9.306, 19.318], [2.464, 5.702, 21.714], [3.431, 9.242, 14.601], [2.07, 7.11, 13.67], [8.735, 9.688, 15.141], [2.882, 7.751, 16.735], [0.362, 8.14, 15.598], [6.706, 8.66, 11.705], [0.225, 1.936, 16.153], [1.426, 2.969, 13.674], [3.488, 5.257, 18.42], [2.624, 6.858, 18.342], [5.104, 0.974, 13.151], [3.804, 2.344, 18.703], [8.517, 7.001, 14.838], [0.745, 2.05, 17.81], [8.421, 8.849, 11.49], [3.817, 3.296, 16.4], [4.139, 7.476, 19.156], [6.224, 10.412, 15.362], [2.788, 8.551, 13.092], [2.806, 1.906, 13.48], [-0.143, 2.371, 13.355], [7.851, 7.117, 18.344], [5.247, 8.013, 15.694]]}, "notes_on_the_results": {"known_limit": "Where our DFT code holds a lanthanide's 4f shell in the core, it uses pslibrary's PAW files with an added f projector. That projector was set by agreement with VASP, so a repeat in VASP isn't wholly independent. "}, "run_times": ["melt and quench of 2 cells with the learned potential PET-MAD, 64 runs (167 atoms): 2,354 to 7,652 s each on 4 vCPUs (AMD EPYC, Intel Xeon).", "r²SCAN relaxation in our DFT code, 128 runs (167 atoms): 115 to 1,089 s each on 16 vCPUs (AMD EPYC, Intel Xeon).", "HSE06 single point in our DFT code, 4 runs (167 atoms): 449 to 905 s each on 16 vCPUs (AMD EPYC, Intel Xeon)."]}